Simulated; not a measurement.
{"formula": "Co3Sn5Sb", "space_group": "P2/m", "property": "Bader charges", "method": {"name": "r²SCAN, with Bader's analysis of the density", "program": "our DFT code", "known_error": "In our tests on over 100 crystals, our DFT code's and VASP's mean charges of an element differed by 0.01 e in the median, and by about 0.3 e at most, in perchlorates, where our DFT code's match a calculation with all the electrons."}, "notes": ["Sites are numbered by element in the order of the structure's list, and are given only where an element's atoms differ by 0.05 e or more.", "A Bader charge is not an oxidation state: in a salt it's usually smaller, and in an alloy it also counts how the atoms share the space.", "Our own script averages the atoms' charges, and gives any maximum of the density on a bond between two like atoms of a non-metal or metalloid to those atoms.", "Electrons between the atoms, as in an electride, count as an atom's unless the density has a maximum there.", "The values leave out spin–orbit coupling.", "The remaining notes are on the crystal's structure and ground state.", "r²SCAN puts the magnetic metals Cr, Fe and Co too low in energy beside many of their compounds, so one that has been made can seem unstable, most of all where that element is among its competing phases. r²SCAN puts grey tin, the reference for Sn, about 0.1 eV per atom too far below white tin, the metal (against the real difference in Mehl et al., arXiv:2010.07168). So a metal's formation energy can be about 0.1 eV too high for each Sn atom, as our fit to measured intermetallics also finds, with a wide scatter. That changes its energy above the hull only where elemental Sn is a competing phase."], "caution": "The crystal's structure or ground state is in some doubt; see the notes after the results.", "values": {"mean_charges_e": {"Co": -0.56, "Sn": 0.31, "Sb": 0.11}, "charges_of_unlike_sites_e": {"Co1": -0.6, "Co2": -0.6, "Co3": -0.52, "Co4": -0.55, "Sn1": 0.32, "Sn2": 0.35, "Sn3": 0.32, "Sn4": 0.29, "Sn5": 0.28}, "mean_basin_volumes_Å3": {"Co": 14.8, "Sn": 24.4, "Sb": 26.1}}, "structure": {"cell": {"a": 6.027, "b": 3.526, "c": 18.118, "beta": 90.54}, "sites": [["Co", "1a", 0, 0, 0], ["Co", "1h", 0.5, 0.5, 0.5], ["Co", "2m", 0.0085, 0, 0.67], ["Co", "2n", 0.4941, 0.5, 0.8315], ["Sn", "2m", 0.2874, 0, 0.5684], ["Sn", "2m", 0.2896, 0, 0.2358], ["Sn", "2m", 0.2931, 0, 0.9051], ["Sn", "2n", 0.2098, 0.5, 0.0712], ["Sn", "2n", 0.2106, 0.5, 0.402], ["Sb", "2n", 0.2088, 0.5, 0.7363]], "relaxed_in": "r²SCAN", "starting_structure": "a calculated one from the Alexandria database"}, "ground_state": {"method": "r²SCAN", "program": "our DFT code", "energy_above_hull_meV_per_atom": 101, "magnetic_order": "antiferromagnetic", "kind_of_order_is_decided_in_this_method": false}, "notes_on_the_results": {"notes": ["The remaining notes are on the crystal's structure and ground state.", "The magnetic order is undecided, since the lowest states are too close to rank with confidence. DFT often gives a metal weak moments that the real one lacks, so this one's may not be real."]}, "run_times": {"this_property": ["Our DFT code, r²SCAN single point with Bader charges (36 atoms, 120 k-points, spin-polarised): 21 min on 16 vCPUs (Intel Xeon)."]}}